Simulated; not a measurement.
{"formula": "TiTaMoGa", "space_group": "P4mm", "property": "surface energy and work function", "of": {"face": "(1 0 0)", "terminations": ["MoGa, with TiTa at 1.64 Å beneath it as cut", "TiTa, with MoGa at 1.64 Å beneath it as cut"]}, "method": {"name": "r²SCAN on a slab", "program": "dft", "known_error": "In our r²SCAN tests, work functions were 0.2 eV too low on average and up to 0.7 (37 faces of 16 crystals), and five elements' mean surface energies within 21% of measurement; compounds' are untested."}, "notes": ["The surface stress is rough: in our test on one face of a metal, it went from 0.8 to 1.9 N/m with the mesh and the thickness.", "The cut breaks 10.2 Ta–Ga (2.80 Å), 10.2 Ta–Mo (2.74 Å), 10.2 Ti–Ga (2.76 Å), 10.2 Ti–Mo (2.74 Å), 5.1 Ga–Ga (3.28 Å), 5.1 Mo–Mo (3.28 Å), 5.1 Ta–Ta (3.28 Å) and 5.1 Ti–Ti (3.28 Å) bonds per nm², for the two new faces together.", "The slab's two sides differ, so its energy and stress are their means, and any pair of numbers is in the order of the terminations.", "The slab is bare and stoichiometric. A learned potential (PET-OMat) chose its cut and starting positions, from which r²SCAN relaxed it, with its middle held. A reconstruction may have been missed, and no other thickness was tried.", "The values leave out spin–orbit coupling."], "values": {"mean_surface_energy_J_per_m2": 2.81, "work_function_eV": [3.7, 4.16], "mean_tensile_surface_stress_averaged_over_directions_N_per_m": 1.6, "outer_atoms_move_out_from_slab_middle_A": [{"Mo": -0.2, "Ga": -0.09}, {"Ti": -0.09, "Ta": -0.12}]}, "structure": {"cell": {"a": 3.279, "c": 5.996}, "sites": [["Ti", "1a", 0, 0, 0], ["Ta", "1a", 0, 0, 0.4885], ["Mo", "1b", 0.5, 0.5, 0.2441], ["Ga", "1b", 0.5, 0.5, 0.7513]], "relaxed_in": "r²SCAN", "starting_structure": "a calculated one from the Alexandria database", "slab": {"atoms": 20, "thickness_A": 16.4, "surface_cell": {"a": 3.28, "b": 6.0, "gamma": 90.0}}}, "ground_state": {"method": "r²SCAN", "program": "dft", "energy_above_hull_meV_per_atom": 36, "magnetic_order": "none"}, "notes_on_the_results": {"notes": ["Another cut of this face gives 2.61 J/m²."]}, "run_times": {"this_property": ["The learned potential PET-OMat, first guess at the structure, which DFT may not use (4 atoms): 11 s on 4 vCPUs (AMD EPYC).", "The learned potential PET-OMat, screening and relaxations of candidate slabs, 3 runs (at most 112 atoms): from 31 s (1 face) to 1.7 min (14 faces) on 16 vCPUs (AMD EPYC), summing to 2.8 min.", "r²SCAN relaxation in a fixed cell, 5 runs (cell with vacuum): from 11 s (12 atoms, 121 k-points, 4 steps) to 3.5 min (40 atoms, 36 k-points, 6 steps) on 16 vCPUs (Intel Xeon), summing to 9.6 min.", "r²SCAN single point, 4 runs: from 32 s (4 atoms, 3,179 k-points) to 72 s (12 atoms, 289 k-points, cell with vacuum) on 4 vCPUs (Intel Xeon), summing to 3.8 min.", "r²SCAN single point, 6 runs: from 23 s (8 atoms, 1,800 k-points) to 2.3 min (40 atoms, 90 k-points, cell with vacuum) on 16 vCPUs (Intel Xeon), summing to 7.5 min.", "Together these used 5.6 vCPU-hours.", "These runs were for 5 cuts of its faces together."]}}